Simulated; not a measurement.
{"what": "the C 1s, O 1s and Si 2p XPS lines at a defect", "defect": "interstitial C", "place": "0.8 Å into the amorphous SiO₂ from interface 1, 4H-SiC(11-20) under SiO₂", "stack": "SiO₂ on 4H-SiC(11-20)", "series": ["XPS lines: interstitial C in a stack of SiO₂ on 4H-SiC(11-20), by its depth at interface 1, 4H-SiC(11-20) under SiO₂"], "model": "The clean cell has 247 atoms and is 10.7 × 10.1 Å in the plane. It repeats 15 Å of 4H-SiC and 11 Å of amorphous SiO₂, with no vacuum. In the plane the 4H-SiC has r²SCAN's lattice constant (a = 3.078 Å). The film is one small, fully bonded network of about 2.2 g/cm³, which stands in for the glass. Interface 1 has seven Si–O, four C–Si and three C–O bonds to the film. Interface 2 has seven Si–O, five C–Si and two C–O bonds to the film. The cell is one of 48 networks that were annealed by switching bonds under a model of springs, with four H atoms on chosen sorts of site. The learned potential PET-MAD relaxed the lowest, and r²SCAN chose among eight for a low energy, a clean gap, a small field in the channel and a usual density. The cell was aged until 47 anneals and pushes with PET-MAD proposed nothing that r²SCAN put 0.01 eV lower. r²SCAN then relaxed its atoms and its period. A real interface has many local structures, and this is only one.", "method": "XPS binding energies by ΔSCF in VASP 6.6.1, with plane waves to 420 eV and PAW potentials, in the screened hybrid HSE06, the meta-GGA r²SCAN and the GGA PBEsol, each self-consistent. A binding energy is the total energy with one core electron taken from one atom, less the ground state's, with the atoms held. The valence electrons relax about the hole. The hole is spherical and has no spin, and the other core electrons are frozen, so there are no multiplets, spin–orbit splittings, satellites or widths. The structures were relaxed beforehand in our DFT code's HSE06. The runs have the one k-point (¼, ¼, ¼). The electron leaves the cell, and the hole's periodic images are removed by this study's own solution of Komsa and Pasquarello's model, with the layers' calculated optical permittivities. That leaves a lone hole at its nearest interface, with the thick layer on each side going on for ever, and with any layer of under 8.5 Å between them as it is. No layer has free carriers. The defect has the lowest form that a search found near its site, from starts that were built by rule or proposed by learned potentials. It's named as it was built, and its bonds show what it became. Only a few of the added and near atoms have a hole. Most near ones were picked for a bond to an added atom or for the largest change of their potential in our DFT code, so they aren't typical. Each charge has the spin that a search for lower electronic states found in our DFT code, and keeps it with the hole. Of the charges that stayed at the defect, those given are up to three that HSE06 has lowest as the Fermi level crosses the gap of 4H-SiC, with the one at its top, and the neutral one of a bare O vacancy. None under −4 was tried, and those over +4 only for some impurities and added protons. The defect's own images are removed by that model too, with static permittivities, and its cell is lined up with the clean stack at the far atoms. The PAW files are C, H, O and Si_GW. VASP's warning from BRMIX comes once, as a charged cell's run starts from neutral atoms' densities, and is harmless there. Where mixing didn't settle, a run went on by direct minimisation, and any error from FEXCP is that first try's.", "known_errors": "Against measurements, this study's HSE06 values (r²SCAN's at metals) were off on average by 0.32 eV (28.4%) in 55 shifts of atoms at interfaces or defects (with the right sign in 50 of the 51 of 0.3 eV or more), 0.33 eV (12.1%) in 16 shifts between layers (with the right sign in 16 of the 16 of 0.3 eV or more) and 0.42 eV (42% of a typical shift of 1 eV) in 38 lines counted from another element's or from a metal's Fermi level. Our marks are 25% with nine right signs in ten for each of the first two groups, and 0.5 eV for the third. By those, the first misses. Without GeO₂'s values, whose miss led us to change Ge's PAW file, the first group was 0.29 eV (26.6%) off, and the first misses. 49 more measured values have no calculated one. A measured peak's assignment to a bonding is itself often inferred, and some were measured on another shell, as Ga's and Ge's 3d. Of the shifts in the first two groups, O's 12 were 0.50 eV (32.1%) off; Si's 36 were 0.20 eV (10.8%) off. As a test of the frozen core, HSE06's shifts between gas molecules were set against all-electron ΔSCF in PySCF: C 1s was, on average over 6 shifts, 0.09 eV (2%) off, mostly too large; O 1s was, on average over 15 shifts, 0.02 eV (1%) off; Si 2p was, on average over 5 shifts, 0.26 eV (12%) too large. In r²SCAN, a cell of twice the area moved six shifts in three clean stacks by up to 0.04 eV (4% of a shift of 1 eV), and a 4 × 4 mesh of k-points by up to 0.01. A shift between two layers includes this model's interface dipole. Its error can only be judged from the band offsets, which have the functional's own error too. Over this study's defects the size checks average 0.02, 0.03 and 0.07 eV at charges 0, ±1 and ±2 (about 9, 3 and 6% of the initial-state changes), though far-reaching forms have none. At ±3 and ±4, where few have one, the correction for the defect's images averages 0.4 eV (25%). No higher charge has one, so those are the least sure. ", "notes": ["With the defect in charge +2, O206 lies 1.4 Å from its own site in the clean stack.", "With the defect in charge 0, O206 lies 1.4 Å from its own site in the clean stack.", "No value is given where a run didn't converge or gave no result. That is so in HSE06 for C248 in charge +2.", "No value is given where the hole pulls an empty level under the filled ones, and draws electrons into it, which sudden photoemission need not do. That is so in r²SCAN and PBEsol for C248 in charge +2, and in HSE06, r²SCAN and PBEsol for O206 in charge +2.", "No value is given where the far atoms' levels don't move as a lone hole would move them, so that its images can't be removed. That is so in PBEsol for C248 in charge 0."], "conventions": "A shift is positive where the binding energy is higher, and counts from a layer's mean line in the clean stack: C 1s and Si 2p from that of the 4H-SiC and O 1s from that of the amorphous SiO₂. A mean line is that of the layer's regular inner atoms, with their mean initial state and the mean screening of up to three of them. A shift's initial-state part is that of the core's Kohn–Sham level in the ground state, and its final-state part is the rest, which comes from how the hole is screened. Each binding energy is calculated as a difference from the same line in a gas, and put on an absolute scale by the measured C 1s at 290.91 eV in CH₄ (as given in Huang, J. Chem. Theory Comput., 20, 7990, 2024), O 1s at 539.9 eV in H₂O (as given in Huang, J. Chem. Theory Comput., 20, 7990, 2024) and Si 2p at 107.3 eV in SiH₄ (as given in Ozaki, arXiv:1607.05544, 2016). A shift uses no measured value. The valence edge of 4H-SiC is its bulk's, at the layer's middle in the clean stack, in each functional's own bands, and a crystal's includes spin–orbit coupling. Its distance from this cell's last filled level is our DFT code's, with r²SCAN's for PBEsol. A measurement from the Fermi level is higher by that level's height over the edge. An IAO charge is an atom's charge in our DFT code's intrinsic atomic orbitals, in HSE06, without the hole. Atoms keep their numbers in the clean stack. A depth counts from the plane that divides two layers, which an interface's own atoms can lie on either side of. Both interfaces are 4H-SiC(11-20) under SiO₂. Added atoms follow the last. A change is an atom's binding energy with the defect, less its own in the clean stack. Places in Å count from the defect's centre, with z across the layers. A size check is what a cell of twice the area, relaxed again, would add to a line's initial-state part, going by the potential at that atom in our DFT code's HSE06. The values don't include it.", "mean_lines_of_the_clean_stack": [{"line": "Si 2p", "layer": "4H-SiC", "inner_atoms": 48, "of_which_a_hole_counts_in_the_mean": 1, "shift_eV": "the zero", "Si 2p binding energy from the valence edge of 4H-SiC, eV": {"HSE06": 99.23, "r²SCAN": 99.61, "PBEsol": 99.81}, "standard_deviation_of_their_initial_state_shifts_in_PBEsol_eV": 0.04, "slope_of_the_layer's_initial_state_shifts_along_z_in_PBEsol_eV_per_nm": -0.04, "part of the line that is screening by the other layers, in the continuum model, eV": 0.04}, {"line": "C 1s", "layer": "4H-SiC", "inner_atoms": 48, "of_which_a_hole_counts_in_the_mean": 1, "shift_eV": "the zero", "C 1s binding energy from the valence edge of 4H-SiC, eV": {"HSE06": 281.5, "r²SCAN": 281.83, "PBEsol": 282.27}, "standard_deviation_of_their_initial_state_shifts_in_PBEsol_eV": 0.05, "slope_of_the_layer's_initial_state_shifts_along_z_in_PBEsol_eV_per_nm": -0.04, "part of the line that is screening by the other layers, in the continuum model, eV": 0.04}, {"line": "Si 2p", "layer": "amorphous SiO₂", "inner_atoms": 14, "of_which_a_hole_counts_in_the_mean": 3, "shift_eV": {"HSE06": 2.46, "r²SCAN": 2.53, "PBEsol": 2.36}, "Si 2p binding energy from the valence edge of 4H-SiC, eV": {"HSE06": 101.69, "r²SCAN": 102.14, "PBEsol": 102.17}, "standard_deviation_of_their_initial_state_shifts_in_PBEsol_eV": 0.17, "slope_of_the_layer's_initial_state_shifts_along_z_in_PBEsol_eV_per_nm": -0.17, "part of the line that is screening by the other layers, in the continuum model, eV": -0.17}, {"line": "O 1s", "layer": "amorphous SiO₂", "inner_atoms": 26, "of_which_a_hole_counts_in_the_mean": 3, "shift_eV": "the zero", "O 1s binding energy from the valence edge of 4H-SiC, eV": {"HSE06": 530.8, "r²SCAN": 531.32, "PBEsol": 531.57}, "standard_deviation_of_their_initial_state_shifts_in_PBEsol_eV": 0.13, "slope_of_the_layer's_initial_state_shifts_along_z_in_PBEsol_eV_per_nm": -0.17, "part of the line that is screening by the other layers, in the continuum model, eV": -0.19}], "the_same_atoms_in_the_clean_stack": [{"atom": "O206", "place": "0.6 Å into the amorphous SiO₂ from interface 1", "bonds_angstrom": {"C156": 1.454, "Si181": 1.664}, "bond_angles_degrees": [118], "iao_charge": -0.65, "O 1s shift, eV": {"HSE06": -0.8, "r²SCAN": -0.84, "PBEsol": -0.78}, "parts_of_PBEsol's_shift_eV": {"initial_state": 0.41, "final_state": -1.19}}, {"atom": "Si181", "place": "0.7 Å into the amorphous SiO₂ from interface 1", "bonds_angstrom": {"O218": 1.602, "O215": 1.62, "O206": 1.664, "C150": 1.898}, "iao_charge": 1.65, "Si 2p shift, eV": {"HSE06": 1.5, "r²SCAN": 1.55, "PBEsol": 1.41}, "parts_of_PBEsol's_shift_eV": {"initial_state": 0.63, "final_state": 0.78}}], "with_the_defect": [{"charge": "+2", "net_spin_moment_mu_B": 0, "Fermi levels at which our DFT code's HSE06 has it lowest of the charges that stayed at the defect, in eV over the valence edge of 4H-SiC where that layer comes nearest, in a gap of 3.13 eV": [0.0, 1.3], "place": "0.7 Å into the amorphous SiO₂ from interface 1", "new_bonds_angstrom": {"C156–C248": 1.35, "Si181–O213": 1.76, "O206–C248": 1.13}, "broken_bonds_angstrom": {"C156–O206": 2.48, "Si181–O206": 3.46}, "atoms_with_a_hole": [{"atom": "C248", "which": "added", "place": "0.7 Å into the amorphous SiO₂ from interface 1", "bonds_angstrom": {"O206": 1.131, "C156": 1.355}, "bond_angles_degrees": [170], "iao_charge": 0.56, "size_check_eV": -0.16}, {"atom": "O206", "which": "bonded to the added C", "place": "1.8 Å into the amorphous SiO₂ from interface 1", "bonds_angstrom": {"C248": 1.131}, "iao_charge": -0.15, "size_check_eV": -0.21}, {"atom": "Si181", "which": "3.3 Å from the defect's centre", "place": "0.8 Å into the amorphous SiO₂ from interface 1", "bonds_angstrom": {"O218": 1.577, "O215": 1.627, "O213": 1.764, "C150": 1.851}, "iao_charge": 1.63, "Si 2p shift, eV": {"HSE06": 3.37, "r²SCAN": 3.38, "PBEsol": 3.1}, "parts_of_PBEsol's_shift_eV": {"initial_state": 2.36, "final_state": 0.74}, "change_eV": {"HSE06": 1.87, "r²SCAN": 1.83, "PBEsol": 1.69}, "parts_of_PBEsol's_change_eV": {"initial_state": 1.73, "final_state": -0.04}, "size_check_eV": 0.03}], "near_atoms_angstrom": {"C248": [0.0, 0.0, 0.0], "O206": [0.14, 0.05, 1.12], "C156": [-0.36, -0.19, -1.29], "Si155": [-0.38, -2.15, -1.41], "Si149": [-2.21, 0.57, -1.33], "O197": [2.66, 0.16, 0.04], "O215": [0.46, 2.68, -0.14], "H162": [-2.81, 0.05, -0.08], "O243": [0.3, -2.86, -0.09], "Si137": [0.55, 0.52, -2.94], "Si181": [-1.09, 3.1, 0.07], "C150": [-2.14, 2.46, -1.32], "O218": [-1.57, 2.76, 1.53], "Si157": [3.18, 0.56, -1.48], "H161": [2.69, -2.31, -0.53], "Si151": [1.43, 3.08, -1.44], "C144": [2.27, -0.13, -2.92]}, "PBEsol's initial-state changes of the near atoms' lines, with no hole, eV": {"O206 1s": 3.52, "C156 1s": 1.56, "Si155 2p": 1.67, "Si149 2p": 1.96, "O197 1s": 1.0, "O215 1s": 1.59, "O243 1s": 1.67, "Si137 2p": 1.49, "Si181 2p": 1.73, "C150 1s": 1.27, "O218 1s": 1.28, "Si157 2p": 0.83, "Si151 2p": 1.12, "C144 1s": 0.96}}, {"charge": "0", "net_spin_moment_mu_B": 0, "Fermi levels at which our DFT code's HSE06 has it lowest of the charges that stayed at the defect, in eV over the valence edge of 4H-SiC where that layer comes nearest, in a gap of 3.13 eV": [1.3, 3.13], "place": "0.8 Å into the amorphous SiO₂ from interface 1", "new_bonds_angstrom": {"C156–C248": 1.53, "Si181–C248": 1.92, "O206–C248": 1.2}, "broken_bonds_angstrom": {"C156–O206": 2.43, "Si181–O206": 2.76}, "atoms_with_a_hole": [{"atom": "C248", "which": "added", "place": "0.8 Å into the amorphous SiO₂ from interface 1", "bonds_angstrom": {"O206": 1.204, "C156": 1.528, "Si181": 1.917}, "bond_angles_degrees": [112, 123, 125], "iao_charge": 0.1, "C 1s shift, eV": {"HSE06": 3.27, "r²SCAN": 3.16}, "size_check_eV": -0.01}, {"atom": "O206", "which": "bonded to the added C", "place": "1.8 Å into the amorphous SiO₂ from interface 1", "bonds_angstrom": {"C248": 1.204}, "iao_charge": -0.39, "O 1s shift, eV": {"HSE06": -1.63, "r²SCAN": -1.69, "PBEsol": -1.69}, "parts_of_PBEsol's_shift_eV": {"initial_state": -0.31, "final_state": -1.38}, "change_eV": {"HSE06": -0.83, "r²SCAN": -0.85, "PBEsol": -0.91}, "parts_of_PBEsol's_change_eV": {"initial_state": -0.72, "final_state": -0.19}, "size_check_eV": -0.02}, {"atom": "Si181", "which": "bonded to the added C", "place": "0.8 Å into the amorphous SiO₂ from interface 1", "bonds_angstrom": {"O218": 1.606, "O215": 1.631, "C150": 1.892, "C248": 1.917}, "iao_charge": 1.46, "Si 2p shift, eV": {"HSE06": 1.01, "r²SCAN": 1.02, "PBEsol": 0.91}, "parts_of_PBEsol's_shift_eV": {"initial_state": 0.34, "final_state": 0.57}, "change_eV": {"HSE06": -0.48, "r²SCAN": -0.52, "PBEsol": -0.5}, "parts_of_PBEsol's_change_eV": {"initial_state": -0.29, "final_state": -0.21}, "size_check_eV": -0.01}], "near_atoms_angstrom": {"C248": [0.0, 0.0, 0.0], "O206": [0.31, -0.62, 0.99], "C156": [-0.04, -0.57, -1.42], "Si181": [-0.55, 1.84, 0.04], "Si149": [-1.85, 0.07, -1.55], "O215": [0.98, 2.39, -0.17], "H162": [-2.56, -0.42, -0.34], "Si155": [0.02, -2.45, -1.45], "O218": [-1.14, 2.26, 1.47], "C150": [-1.74, 1.97, -1.42], "O197": [3.02, -0.22, -0.05], "Si137": [0.87, 0.11, -2.95], "O243": [0.77, -3.21, -0.21], "Si151": [1.83, 2.72, -1.52], "Si170": [-0.94, 1.83, 3.01], "O233": [-1.59, 0.4, 3.29], "C138": [0.92, 2.0, -2.99]}, "PBEsol's initial-state changes of the near atoms' lines, with no hole, eV": {"O206 1s": -0.72, "C156 1s": -1.06, "Si181 2p": -0.29, "Si149 2p": 0.32, "O215 1s": 0.19, "Si155 2p": 0.0, "O218 1s": 0.03, "C150 1s": 0.03, "O197 1s": 0.01, "Si137 2p": 0.21, "O243 1s": -0.1, "Si151 2p": 0.03, "Si170 2p": -0.04, "O233 1s": -0.05, "C138 1s": 0.02}}], "agreement_of_the_functionals_on_the_changes": {"margin": 0.1, "all methods": {"on_each_atom's_sign": {"agree": 3, "disagree": 0}, "on_each_pair's_order": {"agree": 3, "disagree": 0}}, "r²SCAN against HSE06": {"on_each_atom's_sign": {"agree": 3, "disagree": 0}, "on_each_pair's_order": {"agree": 3, "disagree": 0}, "mean_difference": -0.0333, "mean_absolute_difference_as_percent_of_the_mean_size": 3.1, "mean_absolute_difference_in_changes_between_atoms_as_percent_of_their_mean_size": 0.7}, "PBEsol against HSE06": {"on_each_atom's_sign": {"agree": 3, "disagree": 0}, "on_each_pair's_order": {"agree": 3, "disagree": 0}, "mean_difference": -0.0933, "mean_absolute_difference_as_percent_of_the_mean_size": 8.8, "mean_absolute_difference_in_changes_between_atoms_as_percent_of_their_mean_size": 5.9}}, "median minutes for one hole on 32 CPUs, with each functional starting from the last one's orbitals": {"PBEsol": 2.6, "r²SCAN": 3.2, "HSE06": 13.0}, "run_times": ["single points of the ground state in VASP, in PBEsol, then r²SCAN, then HSE06, 3 runs (247 to 248 atoms): 1,082 to 1,936 s each on 32 vCPUs (AMD EPYC).", "single points with a core hole in VASP, in PBEsol, then r²SCAN, then HSE06, 16 runs (247 to 248 atoms): 804 to 4,710 s each on 32 vCPUs (AMD EPYC, Intel Xeon).", "single points with a core hole in VASP, in PBEsol, then r²SCAN (248 atoms): 1,289 s on 32 vCPUs (AMD EPYC)."]}